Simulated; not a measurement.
{"formula": "Ba2InGa2", "space_group": "C2/c", "property": "orbital make-up of the electronic states", "method": {"name": "r²SCAN, with Löwdin's projections of the states", "program": "our DFT code", "known_error": "In our tests on 61 crystals, our DFT code and VASP agreed within 0.05 eV on a centre and 1 point on a share nine times in ten, but another choice of orbitals often changes a share by 10 to 60% of itself, and typically moves a centre by 0.1 eV, or by 0.3 for an early metal's d and 0.7 for a metal's p."}, "notes": ["Our DFT code projects the states on free atoms' orbitals, made orthogonal by Löwdin's method, and our own script averages over energy, so counts and shares are approximate.", "A shell's centre is the mean energy of the middle 80% of its filled states, over all its element's atoms, and its marks are the means around their 10% and 90% points. Its count includes its share of the bonds, so a formally empty shell has one too.", "Energies are from the Fermi level, and states are counted down to −17 eV. A shell may have gaps between its marks, so its centre is a mean and needn't be a level. Weight in a distant band can pull a mark far out, and the centre too.", "Densities of states are of both spins, and are converged to about 5%, except beside narrow peaks and in dips. Those at the Fermi level are averaged over about 0.1 eV, so beside a steep edge they take in its tail.", "The rest of the states lies in shells that aren't named, such as most elements' outer s, or in no orbital, as between the atoms. Most metals' empty p shells aren't projected on, so their neighbours' counts and shares take in part of that weight.", "The empty d shell of Ba is projected on for the shares, and not for the counts.", "The d shell of Ba is wide enough to take in part of the neighbours' states, so its weight at the Fermi level can be too high.", "These states are calculated without spin–orbit coupling, which would split Ba 5p and In 5p."], "values": {"filled_shells": {"Ba 5p": {"electrons_per_atom": 5.9, "centre_eV": -14.08, "lower_mark_eV": -14.4, "upper_mark_eV": -13.8}, "In 5s": {"electrons_per_atom": 1.4, "centre_eV": -5.08, "lower_mark_eV": -7.2, "upper_mark_eV": -2.2}, "In 5p": {"electrons_per_atom": 2.4, "centre_eV": -1.89, "lower_mark_eV": -6.8, "upper_mark_eV": -0.4}, "Ga 4s": {"electrons_per_atom": 1.4, "centre_eV": -5.99, "lower_mark_eV": -7.7, "upper_mark_eV": -2.9}, "Ga 4p": {"electrons_per_atom": 2.6, "centre_eV": -1.94, "lower_mark_eV": -7.3, "upper_mark_eV": -0.5}}, "states_at_the_fermi_level_per_eV_per_atom": 0.61, "mean_states_per_eV_per_atom_in_ranges_from_the_fermi_level": {"−1.5 to 0 eV": 0.68, "−0.3 to 0 eV": 0.48, "0 to 0.3 eV": 0.75, "0 to 1.5 eV": 0.66}, "shares_at_the_fermi_level_percent": {"Ba 5d": 40, "Ga 4p": 36, "In 5p": 14, "Ga 4s": 3, "In 5s": 2, "the rest": 5}, "states_at_the_fermi_level_per_eV_per_atom_of_its_element": {"Ba 5d": 0.6, "In 5s": 0.055, "In 5p": 0.42, "Ga 4s": 0.05, "Ga 4p": 0.55}}, "structure": {"cell": {"a": 11.162, "b": 6.576, "c": 9.199, "beta": 107.92}, "sites": [["Ba", "8f", 0.1415, 0.1497, 0.1377], ["In", "4e", 0, 0.6171, 0.25], ["Ga", "8f", 0.1545, 0.3551, 0.4945]], "relaxed_in": "r²SCAN", "starting_structure": "a calculated one from the Alexandria database"}, "ground_state": {"method": "r²SCAN", "program": "our DFT code", "energy_above_hull_meV_per_atom": 98, "magnetic_order": "none"}, "notes_on_the_results": {"notes": ["Within 1.5 eV of the Fermi level the density of states, per eV and atom and averaged over about 0.1 eV, is highest (1.05) at −0.85 eV. It stays above half of that from −1.48 to −0.58 eV. Within 1.5 eV of the Fermi level it is lowest (0.36) at the upper end of that range."]}, "run_times": {"this_property": ["Our DFT code, r²SCAN single point with density of states, 2 runs (10 atoms, 196 k-points, 1,152-point k-mesh for the density of states): 57 to 67 s each on 16 vCPUs (AMD EPYC).", "Of these, the runs added for the analysis of the shells (methods run: r²SCAN) used 18 vCPU-minutes.", "Of these, the runs added for the analysis of the Fermi level (methods run: r²SCAN) used 15 vCPU-minutes.", "A calculation may also rest on runs that weren't added for it."]}}